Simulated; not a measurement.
{"formula": "Sc6GaP2", "space_group": "Immm", "property": "relaxed structure and formation energy", "method": {"name": "r²SCAN", "program": "dft", "known_error": "On compounds other than oxides and halides in our tests, it missed measured formation enthalpies by 0.06 eV per atom and volumes by 1.6% on average. Its competing phases and elements may have used any of our builds. Put on one zero, their energies agreed within 0.13 meV per atom in nine of ten, but about one magnetic run in fifty ended in another state."}, "notes": ["A learned potential took the relaxation's first steps, and DFT finished it. No distortion of lower symmetry was looked for, except any that an order of spins or orbitals brings, so the crystal may be unstable against one.", "The hull is built from a list of measured and predicted phases of these elements, in the same method. Most of those were relaxed by a learned potential and then loosely by DFT, which in a few left the potential's cell as it was.", "In our tests the cohesive energies of 22 transition metals missed by 0.4 eV per atom on average, and a compound carries its elements' errors in proportion.", "The states at the Fermi level are averaged over about 0.1 eV.", "A label such as Sc1 counts that element's sites, in the structure's order.", "Our list of phases has no other structure of this formula, so none was compared."], "caution": "Some of these results are doubtful; see the notes after them.", "values": {"formation_energy_eV_per_atom": -0.914, "energy_above_hull_meV_per_atom": 59, "cohesive_energy_eV_per_atom": 4.67, "band_gap_eV": 0.0, "states_at_fermi_level_per_eV_per_atom": 0.63, "unenhanced_sommerfeld_coefficient_mJ_per_K2_per_mol_of_atoms": 1.48, "density_g_per_cm3": 3.74, "volume_Å3_per_atom": 19.8, "magnetic_order": "antiferromagnetic", "kind_of_order_is_decided_in_this_method": true, "net_moment_μB_per_formula_unit": 0.0, "dimensions_of_bonding": 3, "is_polar": false, "nearest_neighbours_Å": {"Sc–P": 2.55, "Ga–P": 2.72, "Sc–Ga": 2.9}, "neighbours": {"Sc1": "2 P at 2.67 and 2.82 Å, 2 Ga at 2.94 and 3.01 Å and 9 Sc at 3.16 to 3.47 Å", "Sc2": "3 P (1 at 2.55 and 2 at 2.78 Å), 1 Ga at 3.00 Å and 10 Sc at 3.16 to 3.68 Å", "Sc3": "3 P at 2.74 Å, 2 Ga at 2.90 and 3.25 Å and 10 Sc at 3.04 to 3.68 Å", "Ga1": "2 P at 2.72 Å and 8 Sc (4 at 2.90 and 4 at 2.94 Å)", "Ga2": "12 Sc (4 at 3.00, 4 at 3.01 and 4 at 3.25 Å) [icosahedron]", "P1": "8 Sc (2 at 2.67, 2 at 2.74 and 4 at 2.78 Å) and 1 Ga at 2.72 Å", "P2": "8 Sc (2 at 2.55, 4 at 2.74 and 2 at 2.82 Å) and 1 P at 2.88 Å"}, "lowest_mixture_of_other_formulas": [{"formula": "Sc3P2", "space_group": "Pnma", "share_of_atoms": 0.37, "formation_energy_eV_per_atom": -1.425, "structure_is_from": "the Materials Project"}, {"formula": "Sc2Ga", "space_group": "P6_3/mmc", "share_of_atoms": 0.333, "formation_energy_eV_per_atom": -0.543, "structure_is_by_analogy": true}, {"formula": "Sc3P", "space_group": "Pnma", "share_of_atoms": 0.296, "formation_energy_eV_per_atom": -0.893, "structure_is_from": "the Materials Project"}], "energy_above_that_mixture_meV_per_atom": 59}, "structure": {"cell": {"a": 8.459, "b": 8.505, "c": 9.909}, "sites": [["Sc", "8l", 0, 0.1932, 0.246], ["Sc", "8m", 0.3007, 0, 0.3385], ["Sc", "8n", 0.2917, 0.1787, 0], ["Ga", "2a", 0, 0, 0], ["Ga", "2c", 0.5, 0.5, 0], ["P", "4g", 0, 0.3199, 0], ["P", "4j", 0.5, 0, 0.1454]], "relaxed_in": "r²SCAN", "before_relaxation": {"source": "a calculated one from the Alexandria database", "space_group": "Immm", "cell": {"a": 8.499, "b": 8.538, "c": 9.807}, "sites": [["Sc", "8l", 0, 0.1962, 0.2474], ["Sc", "8m", 0.3016, 0, 0.337], ["Sc", "8n", 0.2895, 0.1778, 0], ["Ga", "2a", 0, 0, 0], ["Ga", "2c", 0.5, 0.5, 0], ["P", "4g", 0, 0.3224, 0], ["P", "4j", 0.5, 0, 0.1416]]}}, "notes_on_the_results": {"notes": ["Through its 2 P, Sc1 shares edges with 2 Sc, and corners with 10 Sc (Sc–P–Sc 72 to 138°). Through its 3 P, Sc2 shares a face with 1 Sc, edges with 4 Sc, and corners with 10 Sc (Sc–P–Sc 72 to 145°). Through its 3 P, Sc3 shares edges with 3 Sc, and corners with 15 Sc (Sc–P–Sc 72 to 145°). That count leaves out Ga.", "The formation energy is relative to hcp Sc (ferromagnetic in r²SCAN, unlike the real metal; the moments lower that metal by about 40 meV per Sc atom), α-Ga and black P (measured enthalpies usually start from red P or else from white P, which lies higher).", "DFT often gives a metal weak moments that the real one lacks, so this one's may not be real."]}, "run_times": {"relaxation_and_ground_state": ["The learned potential PET-MAD, first guess at the structure, which DFT may not use (18 atoms): 11 s on 4 vCPUs (AMD EPYC).", "r²SCAN single point, 2 runs (18 atoms): 17 s (3×3×3 k-mesh, spin-polarised) and 21 s (108 k-points, light settings) on 4 vCPUs (AMD EPYC).", "r²SCAN single point, 25 runs (spin-polarised): from 9 s to 1.9 min (both of those: 18 atoms, 108 k-points, light settings) on 16 vCPUs, summing to 20 min.", "r²SCAN relaxation, 2 runs (spin-polarised, 4 steps): 26 s (18 atoms, 108 k-points) and 75 s (36 atoms, 54 k-points) on 16 vCPUs.", "r²SCAN single point with band energies (36 atoms, 128 k-points, bands at 93 k-points, spin-polarised): 2.0 min on 16 vCPUs (Intel Xeon).", "Together these used 6.5 vCPU-hours."]}}